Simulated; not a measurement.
{"formula": "La2PdAgSb4", "space_group": "P-4m2", "property": "relaxed structure and formation energy", "method": {"name": "r²SCAN+rVV10", "program": "dft"}, "notes": ["A learned potential took the relaxation's first steps, and DFT finished it. No distortion of lower symmetry was looked for, except any that an order of spins or orbitals brings, so the crystal may be unstable against one.", "The values with spin–orbit coupling rest on a further run, with no atom moved. All the others leave it out.", "The hull is built from a list of measured and predicted phases of these elements, in the same method. Most of those were relaxed by a learned potential and then loosely by DFT, which in a few left the potential's cell as it was.", "In our tests the cohesive energies of 22 transition metals missed by 0.4 eV per atom on average, and a compound carries its elements' errors in proportion.", "The states at the Fermi level are averaged over about 0.1 eV.", "A label such as Sb1 counts that element's sites, in the structure's order.", "Our list of phases has no other structure of this formula, so none was compared."], "structure": {"cell": {"a": 4.452, "c": 10.421}, "sites": [["La", "2g", 0, 0.5, 0.2537], ["Pd", "1a", 0, 0, 0], ["Ag", "1b", 0.5, 0.5, 0], ["Sb", "1c", 0.5, 0.5, 0.5], ["Sb", "1d", 0, 0, 0.5], ["Sb", "2g", 0, 0.5, 0.8426]], "relaxed_in": "r²SCAN+rVV10", "before_relaxation": {"source": "a calculated one from the Open Quantum Materials Database", "space_group": "P-4m2", "cell": {"a": 4.502, "c": 10.291}, "sites": [["La", "2g", 0, 0.5, 0.2516], ["Pd", "1a", 0, 0, 0], ["Ag", "1b", 0.5, 0.5, 0], ["Sb", "1c", 0.5, 0.5, 0.5], ["Sb", "1d", 0, 0, 0.5], ["Sb", "2g", 0, 0.5, 0.8378]]}}, "values": {"formation_energy_eV_per_atom": -0.901, "energy_above_hull_meV_per_atom": 28, "cohesive_energy_eV_per_atom": 4.31, "band_gap_eV": 0.0, "states_at_fermi_level_per_eV_per_atom": 0.5, "unenhanced_sommerfeld_coefficient_mJ_per_K2_per_mol_of_atoms": 1.17, "density_g_per_cm3": 7.87, "volume_Å3_per_atom": 25.82, "magnetic_order": "none", "formation_energy_with_spin_orbit_eV_per_atom": -0.904, "band_gap_with_spin_orbit_eV": 0.0, "states_at_fermi_level_with_spin_orbit_per_eV_per_atom": 0.5, "dimensions_of_bonding": 3, "is_polar": false, "nearest_neighbours_Å": {"Ag–Sb": 2.76, "Pd–Sb": 2.76, "Sb–Sb": 3.15, "La–Sb": 3.3}, "neighbours": {"La": "8 Sb (4 at 3.30 and 4 at 3.40 Å), 2 Pd at 3.46 Å and 2 Ag at 3.46 Å [distorted cuboctahedron]", "Pd": "4 Sb at 2.76 Å, 4 Ag at 3.15 Å and 4 La at 3.46 Å", "Ag": "4 Sb at 2.76 Å, 4 Pd at 3.15 Å and 4 La at 3.46 Å", "Sb1": "4 Sb at 3.15 Å and 4 La at 3.40 Å", "Sb2": "4 Sb at 3.15 Å and 4 La at 3.40 Å", "Sb3": "2 Pd at 2.76 Å, 2 Ag at 2.76 Å and 4 La at 3.30 Å"}, "lowest_mixture_of_other_formulas": [{"formula": "LaAgSb2", "space_group": "P4/nmm", "share_of_atoms": 0.5, "formation_energy_eV_per_atom": -0.86, "structure_is_from": "the Materials Project"}, {"formula": "LaPd2Sb2", "space_group": "P4/nmm", "share_of_atoms": 0.208, "formation_energy_eV_per_atom": -0.96, "structure_is_from": "the Materials Project"}, {"formula": "LaPdSb3", "space_group": "Pbcm", "share_of_atoms": 0.208, "formation_energy_eV_per_atom": -0.83, "structure_is_from": "the Materials Project"}, {"formula": "LaSb", "space_group": "Fm-3m", "share_of_atoms": 0.083, "formation_energy_eV_per_atom": -1.52, "structure_is_from": "the Materials Project"}], "energy_above_that_mixture_meV_per_atom": 28}, "notes_on_the_results": {"notes": ["The formation energy is relative to double hcp La, fcc Pd (ferromagnetic in r²SCAN+rVV10, unlike the real metal; the moments lower that metal by about 10 meV per Pd atom), fcc Ag and rhombohedral Sb.", "No lower state came from starting with parallel spins."], "on_the_method": {"known_error": "On compounds with a large volume per atom in our tests, it missed measured formation enthalpies by 0.06 eV per atom and volumes by 1.7% on average. Its competing phases and elements may have used any of our builds. Put on one zero, their energies agreed within 0.13 meV per atom in nine of ten, but about one magnetic run in fifty ended in another state."}}, "run_times": {"relaxation_and_ground_state": ["The learned potential PET-MAD, first guess at the structure, which DFT may not use (8 atoms): 12 s on 4 vCPUs (AMD EPYC).", "r²SCAN+rVV10 single point, 5 runs (8 atoms): from 15 s (192 k-points, light settings) to 29 s (432 k-points) on 4 vCPUs (AMD EPYC), summing to 1.8 min.", "r²SCAN+rVV10 relaxation (8 atoms, 196 k-points, 5 steps): 12 s on 16 vCPUs (AMD EPYC).", "r²SCAN+rVV10 single point with band energies (8 atoms, 256 k-points, bands at 121 k-points): 14 s on 16 vCPUs (AMD EPYC).", "r²SCAN+rVV10 single point with density of states (8 atoms, 147 k-points, 1,176-point k-mesh for the density of states): 13 s on 16 vCPUs (AMD EPYC).", "r²SCAN+rVV10+SOC single point with density of states (8 atoms, 147 k-points, 1,176-point k-mesh for the density of states): 40 s on 16 vCPUs (AMD EPYC).", "Together these used 29 vCPU-minutes."]}}